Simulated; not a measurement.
{"formula": "Cs3TiBr6", "space_group": "C2/c", "property": "refractive index and optical absorption", "method": {"name": "r²SCAN+U+rVV10 by independent particles, moved to HSE06's gap, without excitons, local fields, phonons or spin–orbit coupling", "program": "dft", "known_error": "We have no test on magnets, and in our tests on 54 other crystals with direct gaps over 1.2 eV, it missed the refractive index measured below the gap by 3% on average."}, "notes": ["In a magnet one shift for all transitions is crude, and those within an ion's own shell, which colour many such crystals, are missing.", "The onsets share the error of HSE06's gap. In our tests on 44 magnetic insulators of 3d metals, HSE06 missed the measured gap, mostly an edge of absorption, by 0.7 eV on average, and was usually too wide.", "Coordinates of k are in the reciprocal axes of the conventional cell.", "The remaining notes are on the crystal's structure and ground state.", "The crystal's structure is within 0.1 Å of space group R-3c.", "In our tests on five chlorides and bromides, the gap in r²SCAN with a U was up to 1.5 eV too narrow.", "r²SCAN+U+rVV10 can choose the wrong magnetic order, or give one to a crystal that really has none.", "A U can give moments to a compound with one d electron that really has none, as it does the metal SrVO₃, and VO₂, whose ions really pair.", "With a U, an order of the d orbitals can distort a crystal far more than it really does."], "caution": "Some of these results are doubtful; see the notes after them.", "structure": {"cell": {"a": 13.192, "b": 13.16, "c": 9.356, "beta": 90.21}, "sites": [["Cs", "4e", 0, 0.1085, 0.25], ["Cs", "8f", 0.1802, 0.4288, 0.3909], ["Ti", "4c", 0.25, 0.25, 0], ["Br", "8f", 0.079, 0.3412, 0.0564], ["Br", "8f", 0.1461, 0.0912, 0.9205], ["Br", "8f", 0.239, 0.3196, 0.7365]], "relaxed_in": "r²SCAN+U+rVV10 (U = 1.4 eV on Ti)", "starting_structure": "a calculated one from the Alexandria database"}, "values": {"refractive_index_at_long_wavelengths": 1.73, "electronic_permittivity": 2.98, "refractive_index_at_589_nm": 1.77, "refractive_index_at_589_nm_by_polarisation": {"at 35° from c": 1.76, "at 35° from a": 1.77, "along b": 1.78}, "birefringence_at_long_wavelengths": 0.02, "birefringence_at_589_nm": 0.025, "abbe_number": null, "onset_of_direct_absorption_at_1_per_μm_eV": 3.87, "onset_above_band_gap_eV": 1.16, "onset_of_direct_absorption_at_10_per_μm_eV": 4.41, "direct_absorption_at_589_nm_per_μm": 0, "efficiency_of_an_ideal_solar_cell_0.5_μm_thick_by_direct_absorption_percent": 1.1}, "ground_state": {"method": "r²SCAN+U+rVV10", "program": "dft", "energy_above_hull_meV_per_atom": 31, "magnetic_order": "ferromagnetic", "kind_of_order_is_decided_in_this_method": false}, "notes_on_the_results": {"notes": ["Every transition is moved up by 0.95 eV, which makes the least direct gap 2.73 eV, as in HSE06. The band gap in HSE06 is 2.71 eV, and without phonons nothing is absorbed between the two.", "The transition across r²SCAN+U+rVV10's least direct gap, at the zone-boundary point k = (1, 0, 0), is forbidden or nearly so: its Kane energy 2|p|²/m is under 0.01 eV. The first transition at that point whose mean Kane energy is 1 eV or more lies 2.93 eV higher.", "Direct absorption that is under 1 per μm, but can still matter in a thick piece, begins at the least direct gap of 2.73 eV.", "Some polarisation reaches 1 per μm at 2.78 eV, but from 2.84 to 3.78 eV none does, and only at 4.00 eV do they all. The first polarisation lies along b and the last at 30° from a, 90° apart. In between, the strongest absorption falls back to 0.00 per μm, at 3.14 eV.", "Up to 10 eV, the mean ε₂, smoothed by 0.1 eV, has 7 peaks, of which the lowest in energy and the most prominent are 1.3 at 4.6 eV, 1.6 at 5.2 eV, 1.7 at 5.9 eV and 3.1 at 7.3 eV.", "The mean index rises by 0.0348 from 656 to 486 nm, for an Abbe number of 22.1, which doesn't count, since the crystal absorbs at or near those wavelengths.", "Sunlight (AM1.5G) offers 3.9 mA/cm² above the band gap of 2.71 eV, of which a film 500 nm thick on a mirror, with no reflection at its front, absorbs 0.5. With only the radiative loss of a perfect absorber with that gap, a film's efficiency would be 1.1%.", "A weaker band lies below the main absorption, and the onset at 1 per μm may be either's.", "The remaining notes are on the crystal's structure and ground state.", "The crystal's relaxation began in space group R-3c with 20 atoms in the primitive cell, and didn't keep that symmetry.", "The magnetic order is undecided, since the lowest states are too close to rank with confidence. The spins lie 8.1 Å or more apart and hardly couple, so they would be paramagnetic at all but the lowest temperatures."]}, "run_times": {"this_property": ["HSE06 single point with band energies (20 atoms, 12 k-points, bands at 3 k-points, spin-polarised): 88 s on 32 vCPUs (Intel Xeon).", "r²SCAN+U+rVV10 single point with independent-particle optics (20 atoms, 48 k-points, 227 bands, k·p interpolation between the k-points, spin-polarised): 88 s on 16 vCPUs (Intel Xeon).", "r²SCAN+U+rVV10 single point with independent-particle optics (20 atoms, 48 k-points, 1 k-point for the optics, 54 empty bands, spin-polarised): 75 s on 16 vCPUs (AMD EPYC).", "Together these used 90 vCPU-minutes."]}}